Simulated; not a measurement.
{"formula": "Ti6FeSi2", "space_group": "P-62m", "property": "magnetic moments under pressure", "method": {"name": "r²SCAN, from cells of slightly less and more volume with the shape and atoms relaxed, at 0 K", "program": "dft", "known_error": "In our tests of r²SCAN on three strongly magnetic metals, the net moment's fall with pressure was within 12% of the measured one in two of them, but three times too small in YFe₂, and in 29 crystals whose d ln m/d ln V was 1 or more, another meta-GGA found no magnetic order in half, and typically differed by a factor of two in the rest."}, "notes": ["The remaining notes are on the crystal's structure and ground state.", "r²SCAN puts the magnetic metals Cr, Fe and Co too low in energy beside many of their compounds, so one that has been made can seem unstable, most of all where that element is among its competing phases."], "caution": "The crystal's structure or ground state is in some doubt; see the notes after the results.", "values": {"log_moment_slope_with_log_volume": 7.62, "hydrostatic_bulk_modulus_GPa": 145}, "structure": {"cell": {"a": 7.161, "c": 3.072}, "sites": [["Ti", "3f", 0.4031, 0, 0], ["Ti", "3g", 0.7457, 0, 0.5], ["Fe", "1a", 0, 0, 0], ["Si", "2d", "1/3", "2/3", 0.5]], "relaxed_in": "r²SCAN", "starting_structure": "a guess, made by putting other elements into a known structure and scaling its cell"}, "ground_state": {"method": "r²SCAN", "program": "dft", "energy_above_hull_meV_per_atom": 51, "magnetic_order": "antiferromagnetic"}, "notes_on_the_results": {"notes": ["With 2% less and more volume (steps of 0.02 in ln V), and the shape and atoms relaxed, in the same magnetic order, the pressure changes by +3.01 and −2.77 GPa, which is a bulk modulus of 145 GPa. Each 1% of volume changes a by 0.29% and c by 0.41%.", "The integral of the spin density's size, which is 0.22 μB per atom, changes by −15.62% when squeezed and by +14.84% when stretched, so d ln m/d ln V is 7.62.", "The remaining notes are on the crystal's structure and ground state.", "DFT often gives a metal weak moments that the real one lacks, so this one's may not be real."]}, "run_times": {"this_property": ["r²SCAN relaxation in a fixed cell, 8 runs (18 atoms, 320 k-points, spin-polarised): from 2.2 min to 4.4 min (both of those: 3 steps) on 16 vCPUs, summing to 25 min."]}}